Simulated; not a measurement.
{"formula": "TlInTe2", "space_group": "I4/mcm", "property": "an insulator's quasiparticle gap, as photoemission measures it", "method": {"name": "G₀W₀, starting from the crystal as relaxed in r²SCAN+rVV10", "program": "dft", "settings": {"start": "r²SCAN"}, "as_run": ["G₀W₀ from r²SCAN, by the DFT code, on the structure that r²SCAN+rVV10 relaxed in the DFT code, with the screening's full dependence on frequency and without spin–orbit coupling or phonons."], "by_quantity": ["band gap, least direct gap: G₀W₀ from r²SCAN"], "in_general": "One step of many-body perturbation theory corrects a starting functional's band edges for screened exchange and correlation. Excitons, phonons and spin–orbit coupling, which usually lower absorption edges, are left out. Started from r²SCAN it averaged 0.1 eV above 24 simple solids' measured gaps, and started from HSE06 0.3, scattering by 0.2. From r²SCAN, shallow filled d levels left gaps too narrow, by 1.4 eV in CuCl and 0.5 in ZnO, probably partly because our basis is incomplete. The DFT code calculates the quasiparticle levels. Our own scripts extrapolate them in plane waves and k-points, interpolate the corrections onto the crystal's denser bands, and for heavy atoms may estimate spin–orbit coupling from its effect in r²SCAN."}, "notes": ["G₀W₀ from r²SCAN, by the DFT code, on the structure that r²SCAN+rVV10 relaxed in the DFT code, with the screening's full dependence on frequency and without spin–orbit coupling or phonons."], "caution": "Some of these results are doubtful; see the notes after them.", "values": {"band_gap_by_G₀W₀_from_r²SCAN_in_eV": 1.19, "least_direct_gap_by_G₀W₀_from_r²SCAN_in_eV": 1.4, "excess_of_the_least_direct_gap_over_the_band_gap_by_G₀W₀_from_r²SCAN_in_eV": 0.21}, "structure": {"cell": {"a": 8.525, "c": 7.22}, "sites": [["Tl", "4a", 0, 0, 0.25], ["In", "4b", 0, 0.5, 0.25], ["Te", "8h", 0.1803, 0.6803, 0]], "relaxed_in": "r²SCAN+rVV10", "starting_structure": "a measured one from the Crystallography Open Database"}, "notes_on_the_results": {"notes": ["Band gap by G₀W₀: 1.19 eV, indirect, from the zone-boundary point k = (1, 0, 0) to a point near k = (0.5, 0.5, 0.26). The least direct gap is 1.40 eV, at a point near k = (1, 0, 0.11). Here k is in the reciprocal axes of the conventional cell.", "In r²SCAN without rVV10, G₀W₀'s two edge states lie 0.73 eV apart. With bare exact exchange in place of r²SCAN's exchange and correlation they would lie 5.0 eV apart, so screening takes back 3.8 eV. The quasiparticles' weights Z are 0.77 at the top and 0.79 at the bottom.", "Convergence: 64 k-points, with the screening and the empty bands cut off at 100 eV, give an unconverged 1.14 eV. Extrapolating the mesh, from 32 and 64 points, changes that by −0.02 eV. Extrapolating the basis, by runs with harder PAW files and cutoffs of up to 260 eV on a coarser mesh, and by a remainder that is fitted to higher cutoffs in small cells, changes it by +0.06 eV. An edge lies between the mesh's points, where the correction is interpolated. The numerical error is about ±0.07 eV, mostly from the basis.", "Spin–orbit coupling narrows r²SCAN's gap by 0.09 eV, and with its effect on each edge G₀W₀ would give about 1.10 eV."], "on_the_method": {"caveats": ["An edge lies between the mesh's points, where the correction is interpolated. The numerical error is about ±0.07 eV, mostly from the basis."], "uncertainty_of_the_calculation": {"band gap": "0.07 eV"}}}, "run_times": {"this_calculation": ["G₀W₀@r²SCAN quasiparticle energies with their ground state, 4 runs (8 atoms): from 94 s (4 k-points, 654 bands, 100 eV screening cutoff) to 9.2 min (4 k-points, 1,337 bands, 165 eV screening cutoff) on 4 vCPUs (Intel Xeon), summing to 22 min.", "G₀W₀@r²SCAN quasiparticle energies with their ground state, 2 runs (8 atoms): 5.2 min (4×4×4 k-mesh, 654 bands, 100 eV screening cutoff) and 9.8 min (4 k-points, 2,571 bands, 260 eV screening cutoff) on 16 vCPUs.", "r²SCAN single point, 2 runs (8 atoms): 7 s (32 k-points) and 12 s (144 k-points) on 4 vCPUs (Intel Xeon).", "r²SCAN single point with band energies, 7 runs (8 atoms, 5×5×5 k-mesh): from 8 s (bands at 10 k-points) to 21 s (bands at 60 k-points) on 4 vCPUs (Intel Xeon), summing to 71 s.", "r²SCAN+SOC single point with band energies (8 atoms, 4×4×4 k-mesh, with a search for the band edges over many further k-points): 2.4 min on 16 vCPUs (Intel Xeon).", "r²SCAN+rVV10 single point with band energies (8 atoms, 5×5×5 k-mesh, bands at 3 k-points): 10 s on 4 vCPUs (Intel Xeon).", "Together these used 6.2 vCPU-hours."]}}